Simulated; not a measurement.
{"defect": "a vacancy of O", "passivant": "S", "place": "0.0 Å into the bixbyite In₂O₃ from interface 1, bixbyite In₂O₃(001) under amorphous Al₂O₃", "stack": "amorphous Al₂O₃ on bixbyite In₂O₃(001)", "series": ["the passivants of one O vacancy (at O172, a vacancy of O) in a stack of amorphous Al₂O₃ on bixbyite In₂O₃(001), by the passivant"], "model": "The clean cell has 230 atoms and is 10.2 × 10.2 Å in the plane. It repeats 15 Å of bixbyite In₂O₃ and 12 Å of amorphous Al₂O₃, with no vacuum. The periodic stack has 15 Å of bixbyite In₂O₃(001), at its own lattice, and 12 Å of amorphous Al₂O₃, with two abrupt interfaces and no hydrogen. The glass was melted and quenched between the crystal's faces, with springs to keep the crystal whole, on the learned potential NEP89, and then annealed on the learned potential PET-MAD, while a restraint kept the layers from polarising along the normal. This one was chosen from 8 that r²SCAN relaxed, by their energies, gaps, built-in fields and odd coordinations. r²SCAN aged it by keeping whichever of 140 local disturbances lowered it, and relaxed its atoms and its period. It is one model of many possible local structures. The disorder of so small a cell leaves a built-in field of about 0.5 V/nm in the film, in HSE06, which shifts its levels with depth.", "method": "Plane-wave PAW DFT in our DFT code, with waves that fade out about a cutoff of 510 eV and end at 561, the one k-point (¼, ¼, ¼) and 0.01 eV of Gaussian smearing. The meta-GGA r²SCAN and the screened hybrid HSE06 each relaxed all the atoms, at a fixed lattice. The learned potential PET-MAD, which knows no charge, relaxed 44 starts of the bare defect and 46 with the passivant, and proposed their forms. Rough neutral single points, and then the relaxed states' orbitals, suggested which charges could be stable with the Fermi level between about -0.2 and 4.2 eV on HSE06's scale below. No charge past ±4 was tried, nor past ±2 in a cell that differs from the clean one only by an O atom or an added H. This case is an exception, as its search went on to +6. r²SCAN relaxed the likeliest forms, and any that were built by rule, with the charge +2, +1 or 0 when bare and +6, +4, +3, +2, +1 or 0 with the passivant. In each charge that the bare defect or the passivated one held, it also relaxed any new form among the lowest two that another learned potential found from those forms and 32 or more distortions. For the bare and the passivated defect that search had two rounds, whose starts and forms are counted together, repeats included. The second had more and other distortions, and handed up to twice as many forms to r²SCAN. There were also starts with the guest bonded to nearby O atoms, as nitrite, sulfite or selenite, and with any H of its own as a proton beside it. HSE06 relaxed the lowest of them, and further starts. Each charge's lowest state was then solved again with a free spin and a search for lower electronic states. A charge counts only if it stays at the defect, and its periodic images are removed by this study's own solution of Komsa and Pasquarello's model for layered dielectrics. The single points are only of the charges that HSE06 holds. So small a cell can't show a shallow level. A layer's band edges are calculated apart, in the same functional on a k-mesh, and lined up by the potential at its inner atoms. They are the bulk material's, and lack a thin layer's confinement, though a monolayer's are those of the lone sheet. A crystal's have r²SCAN's shift from spin–orbit coupling, which nothing else has, and a glass's lie in the tails of its bands. No energy has vibrations or temperature.", "known_errors": "Against 10 measured activation energies of H₂'s reaction with dangling bonds and of the H's loss, with zero-point terms, HSE06 was 0.35 eV off on average (16% of their size). That missed our marks, but beat predicting no change between like cases. The others' mean misses were: HISS 0.36 eV (17%), r²SCAN 0.39 eV (18%). At the Si and Ge of a channel, its barriers counted from H₂ in the gas were on average 0.33 eV too low (21%), and its energies to free an H atom 0.48 eV too high (18%). Some of the measured barriers count from H₂ dissolved in the oxide, which could move that first error by 0.1 eV (6%) either way. Those are all in Si, SiGe, SiC or SiO₂, and no other material's, passivant's or step's energy was checked. r²SCAN's anharmonic X–H stretches were on average 2.6% from 12 measured ones, some of them on free surfaces. That failed our check, as it did no better between like cases than predicting no change. Against 10 measured levels of dangling bonds at Si and SiC under SiO₂, HSE06 was 0.58 eV off on average (28% of the gap). That failed our check, as it did no better between like cases than predicting no change. On Si its +1/0 levels were on average 0.31 eV too low (28%), and its 0/−1 levels 0.13 eV too high (12%). On SiC those of a C adatom over a second-layer C, which may not be the measured centre, were 2.01 eV too high (62%). Against 46 measured levels of main-group defects in bulk crystals, placed in the middle of such stacks' channels, HSE06 gave a value for 43, and was 0.13 eV off on average (7% of the gap). That missed our marks, but beat predicting no change between like cases. Against 24 measured levels of transition metals placed likewise, HSE06 was 0.18 eV off on average (13% of the gap). That passed our check. Against 9 measured levels in insulators, which are less surely assigned, HSE06 gave a value for 7, and was 0.54 eV off on average (8% of the insulator's calculated gap), mostly too low. That missed our marks, but beat predicting no change between like cases. Against 36 measured valence offsets at insulators, HSE06 was 0.73 eV off on average (36% of their size), mostly too low. That missed our marks, but beat predicting no change between like cases. HSE06's isotropic hyperfine couplings were a median of 22% from 9 measured ones. That missed our marks, but beat predicting no change between like cases. A 4×4 k-mesh moved r²SCAN's formation energies of seven defects by up to 0.03 eV (about 1%) in a stack on Si that is 12 Å wide, and a Si vacancy's by 0.18 eV (about 5%) in one of 11 Å. The search for forms had one round unless the method says two, and it can miss a lower one, above all in a glass. After one round, a harder search put some charge over 0.1 eV lower in r²SCAN in 18 of 70 random defects, by 0.55 eV on average (19% of those formation energies) and up to 1.3. After two, a third round did so in 8 of 50 others, by 0.47 eV on average (23% of those formation energies) and up to 1.0. A state with fewer than two unpaired electrons had our DFT code's light search for lower electronic states, and its standard one lowered none of 180 such states. In 139 defects, VASP's r²SCAN levels on the same structures differed by 0.02 eV on average (0.8% of the first layer's HSE06 gap). In 73 cases drawn at random, a wider search from another seed found a passivated form over 0.1 eV lower in r²SCAN for 21, by up to 3.44 eV (74% of its binding energy). In 69 cases, VASP's r²SCAN binding energy on the same structures differed by 0.03 eV on average (0.5%).", "notes": ["Bare: At a level outside the gap of bixbyite In₂O₃, one of the two charges would in time give its carrier to those bands. It stays at the defect here, since this thin cell's gap is wider or its own atoms hold it.", "With the passivant: None of the other charges that were tried gave HSE06 a deep level in that range. This cell can't show a shallow level.", "With the passivant: The defect may have further levels in its own layer's wider gap, since a charge whose orbital lies in the bands of bixbyite In₂O₃ can't be kept on it here.", "Bare: In a separate study of the same states, a cell of twice the area moved HSE06's level +2/+1 by +0.40 eV (15% of the gap). So the levels aren't converged to better than that."], "conventions": "Edges, levels and orbitals count from each functional's own valence edge of bixbyite In₂O₃, where that layer comes nearest to the bare defect. A built-in field makes that edge vary with depth, which moves any energy that changes the charge. A binding energy is what it takes to remove the passivant, and a reaction energy is negative where passivation gives energy off. A solid element has its r²SCAN structure, a dense k-mesh, and no spin unless it's Cr, Mn, Fe, Co or Ni. An energy at an edge or at mid-gap has the Fermi level there in bixbyite In₂O₃, and each defect in its lowest held charge. Atoms keep their numbers in the clean stack, added ones follow those, and z runs across the layers. Each near atom is at its periodic image nearest the defect, so a bond may cross the cell's edge. An IAO charge is an atom's charge in our DFT code's intrinsic atomic orbitals.", "band_edges_eV": {"HSE06": {"bixbyite In₂O₃": {"valence": 0.0, "conduction": 2.6}, "amorphous Al₂O₃": {"valence": -0.17, "conduction": 5.26}}, "HISS": {"bixbyite In₂O₃": {"valence": 0.0, "conduction": 3.55}, "amorphous Al₂O₃": {"valence": -0.26, "conduction": 6.25}}, "TASK": {"bixbyite In₂O₃": {"valence": 0.0, "conduction": 2.67}, "amorphous Al₂O₃": {"valence": -0.13, "conduction": 5.99}}, "r²SCAN": {"bixbyite In₂O₃": {"valence": 0.0, "conduction": 1.67}, "amorphous Al₂O₃": {"valence": -0.05, "conduction": 4.32}}, "G₀W₀ from HSE06, in the bulk crystal, on HSE06's scale, with no like correction to the defect's levels": {"known_error": "G₀W₀'s edges aren't shown to be better than the hybrids'. It has no vertex terms or vibrations, its gap of Si is 1.41 eV, or 26% over the 1.12 measured at room temperature, and a start from r²SCAN made seven crystals' gaps 6 to 15% narrower.", "bixbyite In₂O₃": {"valence": -0.86, "conduction": 2.54}}}, "binding_energy_eV": {"against a free S atom": {"with both in charge 0": {"HSE06": 4.93, "HISS": 5.2, "r²SCAN": 5.14}, "at the conduction edge": {"HSE06": 4.93, "HISS": 5.2, "r²SCAN": 5.14}}}, "effect on the gap of bixbyite In₂O₃": {"bare, it has a deep level in the gap; with the passivant, it is neutral across the gap": ["HSE06", "HISS", "r²SCAN"]}, "lowest_held_charges_as_the_Fermi_level_rises_through_that_gap": {"bare": {"HSE06": ["+2", "0"], "HISS": ["+2", "0"], "TASK": ["+2", "0"], "r²SCAN": ["+2", "0"]}, "passivated": {"HSE06": ["0"], "HISS": ["0"], "r²SCAN": ["0"]}}, "charge_transition_levels_eV": {"bare": {"+2/0": {"HSE06": 2.3, "HISS": 2.91, "TASK": 1.67, "r²SCAN": 1.48}, "+1/0, which are never the lowest together in HSE06": {"HSE06": 1.95, "HISS": 2.54, "TASK": 1.3, "r²SCAN": 1.2}}, "passivated": "No deep level was found."}, "agreement_of_the_functionals": {"spread_of_the_binding_energy_at_mid-gap": "0.93 eV, or 32% of HSE06's binding energy", "all_give_the_reaction_with_the_elements_one_sign": true, "all_give_one_effect_on_the_gap": true}, "bare_at_mid-gap_in_HSE06": [{"charge": "+2", "net_spin_moment_mu_B": 0, "atoms": [{"atom": "Al151", "bonds_angstrom": {"O115": 1.712, "O190": 1.717, "O193": 1.822, "O227": 1.91}, "bond_angles_degrees": [90.6, 95.3, 96.9, 113.9, 118.2, 141.2], "iao_charge": 1.34, "iao_charge_in_the_clean_stack": 1.31}, {"atom": "In48", "bonds_angstrom": {"O100": 2.069, "O114": 2.108, "O97": 2.129, "O193": 2.155, "O206": 2.201}, "iao_charge": 1.25, "iao_charge_in_the_clean_stack": 1.26}, {"atom": "In44", "bonds_angstrom": {"O102": 2.051, "O227": 2.087, "O99": 2.108, "O216": 2.132, "O88": 2.244}, "iao_charge": 1.26, "iao_charge_in_the_clean_stack": 1.28}, {"atom": "In41", "bonds_angstrom": {"O88": 2.116, "O113": 2.152, "O101": 2.155, "O85": 2.165, "O104": 2.172}, "iao_charge": 1.26, "iao_charge_in_the_clean_stack": 1.25}, {"atom": "O227", "bonds_angstrom": {"Al140": 1.869, "Al151": 1.91, "In44": 2.087}, "bond_angles_degrees": [102.3, 125.2, 127.7], "iao_charge": -0.84, "iao_charge_in_the_clean_stack": -0.86}, {"atom": "In43", "bonds_angstrom": {"O103": 2.084, "O219": 2.099, "O114": 2.12, "O85": 2.186, "O98": 2.205}, "iao_charge": 1.26, "iao_charge_in_the_clean_stack": 1.26}, {"atom": "O113", "bonds_angstrom": {"Al130": 1.781, "Al143": 1.919, "In41": 2.152}, "bond_angles_degrees": [102.5, 124.4, 130.4], "iao_charge": -0.85, "iao_charge_in_the_clean_stack": -0.85}, {"atom": "Al156", "bonds_angstrom": {"O171": 1.766, "O117": 1.777, "O199": 1.782, "O180": 1.801}, "bond_angles_degrees": [87.8, 92.4, 105.5, 107.4, 108.2, 151.6], "iao_charge": 1.33, "iao_charge_in_the_clean_stack": 1.31}], "distances_across_the_defect_angstrom": {"Al151–In48": 3.31, "Al151–In44": 3.59, "In48–In44": 4.4}, "new_bonds_angstrom": {"Al151–O227": 1.91}, "broken_bonds_angstrom": {"In41–O227": 2.87, "In43–O113": 2.77, "Al156–O206": 2.8}, "largest_move_of_a_host_atom_angstrom": {"within 5 Å": 0.93, "beyond": 0.17}, "included_correction_for_periodic_images_eV": 0.31}], "passivated_in_HSE06": [{"charge": "0", "net_spin_moment_mu_B": 0, "atoms": [{"atom": "S231", "bonds_angstrom": {"Al151": 2.237, "In48": 2.457, "In44": 2.621}, "bond_angles_degrees": [87.7, 109.3, 110.8]}, {"atom": "In48", "bonds_angstrom": {"O100": 2.074, "O97": 2.134, "O114": 2.149, "O206": 2.17, "S231": 2.457}, "iao_charge": 1.1, "iao_charge_in_the_clean_stack": 1.26}, {"atom": "O193", "bonds_angstrom": {"Al151": 1.733, "Al147": 1.767, "Al138": 2.184}, "bond_angles_degrees": [91.7, 121.6, 146.2], "iao_charge": -0.9, "iao_charge_in_the_clean_stack": -0.91}, {"atom": "Al128", "bonds_angstrom": {"O221": 1.752, "O196": 1.791, "O213": 1.792, "O228": 1.806}, "bond_angles_degrees": [95.2, 97.2, 99.7, 106.7, 126.9, 134.9], "iao_charge": 1.36, "iao_charge_in_the_clean_stack": 1.32}, {"atom": "O204", "bonds_angstrom": {"Al150": 1.81, "Al157": 1.885, "Al139": 1.995}, "bond_angles_degrees": [91.7, 96.9, 166.3], "iao_charge": -0.9, "iao_charge_in_the_clean_stack": -0.88}, {"atom": "Al133", "bonds_angstrom": {"O180": 1.847, "O217": 1.906, "O165": 1.926, "O210": 1.934, "O221": 2.053, "O230": 2.118}, "iao_charge": 1.32, "iao_charge_in_the_clean_stack": 1.32}, {"atom": "O196", "bonds_angstrom": {"Al158": 1.762, "Al128": 1.791, "Al150": 2.035}, "bond_angles_degrees": [102.3, 117.8, 139.9], "iao_charge": -0.89, "iao_charge_in_the_clean_stack": -0.88}, {"atom": "Al156", "bonds_angstrom": {"O117": 1.791, "O199": 1.798, "O180": 1.809, "O171": 1.827}, "bond_angles_degrees": [86.5, 89.9, 100.3, 106.0, 106.2, 160.3], "iao_charge": 1.28, "iao_charge_in_the_clean_stack": 1.31}], "new_bonds_angstrom": {"In44–S231": 2.62, "In48–S231": 2.46, "Al133–O230": 2.12, "Al138–O193": 2.18, "Al139–O204": 1.99, "Al151–S231": 2.24}, "broken_bonds_angstrom": {"In48–O193": 3.42, "Al128–O204": 2.84, "Al133–O196": 2.93, "Al156–O206": 2.87}, "largest_move_of_a_host_atom_angstrom": {"within 5 Å": 0.9, "beyond": 0.59}, "localised_orbitals": [{"eV": 0.1, "spin": "both", "filling": 1.0, "share_on_the_near_atoms": 0.77, "largest_shares": {"S231": 0.37, "O206": 0.1, "O117": 0.09, "O227": 0.08}}], "included_correction_for_periodic_images_eV": -0.01, "near_atoms_angstrom": {"S231": [0.0, 0.0, 0.0], "Al151": [0.87, 1.82, 0.96], "In48": [-1.45, 1.5, -1.3], "In44": [1.81, -1.12, -1.54], "Al156": [-1.96, -1.62, 1.4], "O117": [-1.68, -2.54, -0.11], "O206": [-3.04, 0.42, -0.3], "O115": [1.9, 1.21, 2.2], "O190": [1.91, 2.65, -0.16], "O227": [3.22, 0.16, -0.57], "O102": [0.24, -1.96, -2.75], "O193": [-0.26, 3.01, 1.52], "O199": [-2.31, -0.24, 2.5], "O180": [-0.73, -2.64, 2.25], "O216": [2.34, -2.69, -0.17], "O100": [-2.14, 0.36, -2.89], "O217": [0.4, 3.56], "O97": [-0.2, 2.67, -2.57], "O114": [-2.58, 2.95, -0.2], "Al147": [-1.93, 3.56, 1.51], "Al133": [0.03, -2.45, 3.93], "O171": [-3.59, -2.28, 1.89], "O230": [2.14, -2.34, 3.84], "O221": [-1.64, -1.55, 4.7], "Al138": [4.43, 3.1], "O210": [0.4, -4.32, 4.29], "O165": [0.55, -2.5, 5.78], "Al128": [-2.26, -2.47, 6.06], "O196": [-1.99, -4.07, 5.3], "Al158": [-2.78, 4.98, 4.18], "Al150": [-0.2, -4.63, 6.08], "O228": [-1.44, -1.52, 7.36], "O213": [-3.97, -2.65, 6.55], "Al157": [-1.91, 4.12, 7.54], "O204": [-0.98, -4.4, 7.7], "Al139": [-1.39, -4.08, 9.63]}}], "higher_forms_with_the_passivant": {"charge 0": {"r²SCAN": [{"eV_higher": 0.56, "net_spin_moment_mu_B": 0, "new_bonds_angstrom": {"In44–S231": 2.55, "In48–S231": 2.53, "Al151–S231": 2.24, "Al156–S231": 2.4, "Al159–O171": 2.03}, "broken_bonds_angstrom": {"Al156–O171": 2.89}}, {"eV_higher": 1.02, "net_spin_moment_mu_B": 0, "new_bonds_angstrom": {"In44–S231": 2.57, "In46–O117": 2.16, "In48–S231": 2.48, "Al121–O193": 1.98, "Al138–O193": 1.88, "Al139–O204": 1.98, "Al151–O227": 1.81, "Al151–S231": 2.19}, "broken_bonds_angstrom": {"In48–O193": 3.67, "O117–Al121": 3.01, "Al128–O204": 2.94, "Al133–O196": 2.74, "Al151–O193": 3.53, "Al156–O206": 3.15}}]}}, "charges_tried_and_not_held_with_the_passivant": {"HSE06": {"+6": "the charge or a change of bonds went elsewhere in the stack", "+1": "the charge or a change of bonds went elsewhere in the stack"}, "r²SCAN": {"+6": "the charge or a change of bonds went elsewhere in the stack", "+4": "the charge or a change of bonds went elsewhere in the stack", "+3": "the charge or a change of bonds went elsewhere in the stack", "+2": "the charge or a change of bonds went elsewhere in the stack", "+1": "the charge or a change of bonds went elsewhere in the stack"}}, "run_times": ["r²SCAN relaxation in our DFT code, 39 runs (229 to 230 atoms): 56 to 878 s each on 16 vCPUs (AMD EPYC, Intel Xeon, Intel Xeon 6975P-C).", "search of the defect's forms with the learned potential PET-MAD, 4 runs (229 to 230 atoms): 143 to 399 s each on 16 vCPUs (AMD EPYC, Intel Xeon).", "r²SCAN single point with a search for lower states in our DFT code, 5 runs (229 to 230 atoms): 96 to 155 s each on 16 vCPUs (AMD EPYC, Intel Xeon).", "r²SCAN rough single points on the proposed forms in our DFT code, 11 runs (229 to 230 atoms): 28 to 122 s each on 16 vCPUs (AMD EPYC, Intel Xeon).", "relaxations with a learned potential, and not DFT, 8 runs (229 to 230 atoms): 4 to 19 s each on one shared H100.", "HSE06 relaxation in our DFT code, 4 runs (230 atoms): 186 to 4,900 s each on 16 vCPUs (AMD EPYC, Intel Xeon, Intel Xeon 6975P-C).", "HSE06 single point with a search for lower states in our DFT code, 2 runs (230 atoms): 371 to 517 s each on 32 vCPUs (AMD EPYC).", "HSE06 relaxation in our DFT code, 4 runs (229 atoms): 12 to 18 s each on one H200.", "HSE06 single point with a search for lower states in our DFT code, 3 runs (229 atoms): 26 to 39 s each on one H200.", "r²SCAN relaxation in our DFT code, 4 runs (230 atoms): 18 to 25 s each on one H100.", "HSE06 relaxation in our DFT code, 2 runs (230 atoms): 33 s each on one H100.", "HISS single point with a search for lower states in our DFT code, 3 runs (229 atoms): 40 to 43 s each on one H200.", "HISS single point with a search for lower states in our DFT code, 2 runs (230 atoms): 462 to 939 s each on 32 vCPUs (AMD EPYC, Intel Xeon).", "TASK single point with a search for lower states in our DFT code, 4 runs (229 to 230 atoms): 94 to 265 s each on 16 vCPUs (AMD EPYC, Intel Xeon)."]}